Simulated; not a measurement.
{"formula": "Ni3Pd5", "space_group": "Cmmm", "property": "band gap", "method": {"name": "HSE06, without phonons or spin–orbit coupling", "program": "dft", "known_error": "In our tests HSE06 closed several narrow gaps, of up to 0.3 eV, and an optical one of 0.75 eV. A zero can also be false where the real crystal has a lower symmetry."}, "notes": ["The remaining notes are on the crystal's structure and ground state.", "r²SCAN can give a metal moments that are too large, or that the real one lacks, and can choose the wrong order."], "caution": "The crystal's structure or ground state is in some doubt; see the notes after the results.", "structure": {"cell": {"a": 7.39, "b": 7.686, "c": 3.797}, "sites": [["Ni", "2a", 0, 0, 0], ["Ni", "4j", 0, 0.2533, 0.5], ["Pd", "2b", 0.5, 0, 0], ["Pd", "4e", 0.25, 0.25, 0], ["Pd", "4h", 0.234, 0, 0.5]], "relaxed_in": "r²SCAN", "starting_structure": "a guess, made by putting other elements into another crystal's structure, and relaxing or resizing it with learned potentials"}, "values": {"band_gap_eV": 0.0}, "ground_state": {"method": "r²SCAN", "program": "dft", "energy_above_hull_meV_per_atom": 50, "band_gap_eV": 0.0, "magnetic_order": "ferromagnetic"}, "notes_on_the_results": {"notes": ["Neither spin has a gap at the Fermi level in HSE06.", "The remaining notes are on the crystal's structure and ground state.", "Another structure of this formula, one from Alexandria in space group P4/mmm, lies 32 meV per atom below the crystal."]}, "run_times": {"this_property": ["HSE06 single point with band energies (8 atoms, 128 k-points, bands at 10 k-points, spin-polarised): 6.0 min on 16 vCPUs (AMD EPYC).", "HSE06 single point (8 atoms, 128 k-points, spin-polarised): 6.7 min on 16 vCPUs (AMD EPYC).", "Together these used 3.4 vCPU-hours."]}}